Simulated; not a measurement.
{"formula": "ZnVP2O7", "space_group": "P-1", "property": "magnetic ordering temperature, exchange couplings and magnons", "method": {"name": "r²SCAN+U (U = 1 eV on V) fit to collinear orders' energies, with a classical Monte Carlo", "program": "The DFT code and UppASD 6.0.2", "known_error": "On oxides and fluorides with a U it was mostly too low, and came within a quarter of the measured ordering temperature for 7 of 9 in our first test but only 1 of 11 in a second, where it gave 0.1 to 2 times the measured one, and it was far too high for a ferromagnetic iodide."}, "notes": ["These values belong to the calculated collinear order, which may well not be the real one, and another order would have others.", "The couplings are from the energies of collinear orders, with the relaxed crystal held. 16 runs were made, in cells of up to 44 atoms. The k-meshes have 18 to 48 points.", "The Curie–Weiss temperature is much rougher than an ordering temperature, and can have the wrong sign where couplings compete.", "A coupling's neighbours are the number of such pairs that an atom of its first site has, on average.", "With the same couplings, quantum spins S would have mean-field and Curie–Weiss temperatures (S + 1)/S times as large as these classical ones.", "With a U the couplings and magnons may still be too strong. Classical spins order too low, which can hide that in the temperature.", "The remaining notes are on the crystal's structure and ground state.", "In our tests on oxides, the gap in r²SCAN with a U missed measured ones by 0.5 eV on average, and was about as often too wide as too narrow.", "r²SCAN+U can choose the wrong magnetic order, or give one to a crystal that really has none."], "caution": "The crystal's structure or ground state is in some doubt; see the notes after the results.", "structure": {"cell": {"a": 6.417, "b": 6.512, "c": 6.605, "alpha": 80.8, "beta": 64.6, "gamma": 80.1}, "sites": [["Zn", "2i", 0.1953, 0.161, 0.3675], ["V", "2i", 0.3906, 0.331, 0.7297], ["P", "2i", 0.1404, 0.6183, 0.1922], ["P", "2i", 0.2743, 0.8415, 0.7401], ["O", "2i", 0.108, 0.3642, 0.6255], ["O", "2i", 0.1017, 0.758, 0.9832], ["O", "2i", 0.1077, 0.9416, 0.6325], ["O", "2i", 0.2269, 0.3934, 0.1209], ["O", "2i", 0.3039, 0.7219, 0.2366], ["O", "2i", 0.4285, 0.9899, 0.7511], ["O", "2i", 0.4289, 0.6513, 0.6285]], "relaxed_in": "r²SCAN+U (U = 1 eV on V)", "starting_structure": "a calculated one from the Materials Project"}, "values": {"curie_temperature_K": 3.4, "mean_field_temperature_K": 4.9, "curie_weiss_temperature_K": 4.9, "model_keeps_the_order": true, "magnon_bandwidth_meV": 1.4, "spin_wave_stiffness_meV_Å2": 3.4, "exchange_stiffness_pJ_per_m": 0.03, "mean_spins_with_what_they_induce_μB": {"V": 3.0}, "chief_couplings": [{"pair": "V–V", "distance_Å": 3.36, "neighbours": 1, "J_meV": 0.42}, {"pair": "V–V", "distance_Å": 5.11, "neighbours": 1, "J_meV": 0.1}, {"pair": "V–V", "distance_Å": 5.24, "neighbours": 1, "J_meV": 0.21}, {"pair": "V–V", "distance_Å": 5.31, "neighbours": 1, "J_meV": 0.06}, {"pair": "V–V", "distance_Å": 5.53, "neighbours": 1, "J_meV": 0.07}, {"pair": "V–V", "distance_Å": 6.42, "neighbours": 2, "J_meV": 0.08}, {"pair": "V–V", "distance_Å": 6.51, "neighbours": 2, "J_meV": 0.13}]}, "ground_state": {"method": "r²SCAN+U", "program": "dft", "energy_above_hull_meV_per_atom": 48, "magnetic_order": "ferromagnetic", "kind_of_order_is_decided_in_this_method": false}, "notes_on_the_results": {"notes": ["They are fitted to E = −Σ J e·e over pairs of unit vectors, so a positive J favours parallel spins. There are 7 couplings, out to 6.5 Å, which take in those of longer bonds. The fit misses the energies by 0.01 meV per spin, where those energies span 1.1 meV per spin.", "All of one atom's couplings add up to: V +1.27 meV.", "In the model this order is stable against every small turn, so no spiral, canting or other order lies lower.", "The magnons are from linear spin-wave theory without anisotropy. Their stiffness is the geometric mean of three principal values that run from 2.3 to 5.2 meV Å².", "The remaining notes are on the crystal's structure and ground state.", "Another structure of this formula, one from the Materials Project in space group P2_1/c, lies 34 meV per atom below the crystal.", "The magnetic order is undecided, since the lowest states are too close to rank with confidence.", "The gap depends on the order: in r²SCAN+U and on the same k-points, another state, with opposed spins and no net moment, has a gap that is 0.06 eV wider."]}, "run_times": {"this_property": ["r²SCAN+U single point, 16 runs (spin-polarised): from 12 s (44 atoms, 18 k-points) to 36 s (44 atoms, 24 k-points) on 16 vCPUs (Intel Xeon), summing to 6.1 min.", "UppASD, classical Heisenberg Monte Carlo temperature scan with the model's ground state and spin waves (2 spins and 9 couplings per cell, supercells of some thousands of spins): 29 s on 16 vCPUs (AMD EPYC).", "Together these used 1.8 vCPU-hours."]}}